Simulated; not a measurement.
{"formula": "VPt2", "space_group": "Immm", "property": "relaxed structure and ground state", "method": {"name": "r²SCAN0", "program": "dft", "in_general": "The crystal is relaxed with density functional theory in a plane-wave PAW code, using r²SCAN0, a hybrid of r²SCAN with a quarter of exact exchange, with spin. DFT starts from a learned potential's guess (PET-MAD or PET-OMat) where that lies near the starting structure, and from the starting structure too where the guess goes far. A few collinear magnetic orders are tried wherever a moment survives, and the relaxation keeps the starting symmetry unless such an order lowers it. All this is at 0 K, for perfectly ordered crystals, without zero-point energy, spin–orbit coupling, a Hubbard U or long-range dispersion forces. Here r²SCAN relaxes each crystal first and searches its magnetic orders. r²SCAN0 then relaxes it again on a coarser k-mesh, and its energy is corrected to the usual mesh by the change that r²SCAN shows between the two. In HSE06, where we tested it, that leaves an error of about 2 meV per atom in an insulator, and up to 20 in a metal. Where both functionals give a crystal no moments and a gap of over 0.15 eV, and r²SCAN shows that the coarser mesh displaces its structure, that is corrected in the same way.", "caveats": ["In a magnetic alloy or element, r²SCAN0 has several states of the d orbitals, and one of lower symmetry may lie below this one. In our tests in HSE06 one did in four of eight such metals, by 0.04 to 0.21 eV per atom."]}, "notes": ["r²SCAN0 began from r²SCAN's result, and ran on a coarser k-mesh. Its energy is corrected to the usual mesh by the change that r²SCAN shows between the two, which in a metal leaves it uncertain by 5 to 20 meV per atom."], "caution": "Some of these results are doubtful; see the notes after them.", "structure": {"cell": {"a": 2.739, "b": 3.821, "c": 8.429}, "sites": [["V", "2a", 0, 0, 0], ["Pt", "4i", 0, 0, 0.3386]], "relaxed_in": "r²SCAN0", "starting_structure": "a measured one from the Crystallography Open Database", "before_relaxation": {"space_group": "Immm", "cell": {"a": 2.73, "b": 3.8, "c": 8.323}, "sites": [["V", "2a", 0, 0, 0], ["Pt", "4i", 0, 0, 0.341]]}}, "values": {"volume_Å3_per_atom": 14.7, "density_g_per_cm3": 16.61, "formation_energy_eV_per_atom": -0.841, "band_gap_eV": 0.0, "magnetic_order": "antiferromagnetic", "net_spin_moment_μB_per_formula_unit": 0.0, "largest_atomic_spin_moment_μB": 1.83}, "measured": ["Measured at an unlisted temperature: a = 2.730 Å, b = 3.800 Å and c = 8.323 Å (Giessen and Grant, Journal of the Less-Common Metals 8, 114, 1965; COD 1538092). The relaxed volume is 2.2% larger. In the measured cell, the relaxed fractional coordinates put every atom within 0.02 Å of its measured place."], "notes_on_the_results": {"notes": ["Relaxed VPt₂: space group Immm, 3 atoms in the primitive cell, 14.70 Å³ per atom, 16.61 g/cm³", "Neighbours: V has 10 Pt (8 at 2.72 and 2 at 2.85 Å) and 2 V at 2.74 Å [cuboctahedron]. Pt has 5 V (4 at 2.72 and 1 at 2.85 Å) and 7 Pt (1 at 2.72, 2 at 2.74 and 4 at 2.78 Å) [cuboctahedron].", "Formation energy: −0.841 eV per atom, from bcc V (space group Im-3m, ferromagnetic in the lowest state that our search found in r²SCAN0, unlike the real metal) and fcc Pt (space group Fm-3m, ferromagnetic in the lowest state that our search found in r²SCAN0, unlike the real metal).", "Magnetism: antiferromagnetic, with no net moment. Spins are opposed in all of the V–V pairs at 2.74 Å and in all at 3.82 Å. The spins form alternating (110) layers, 2.2 Å apart. The moments within atomic spheres, whose radii are about 0.4 of each atom's shortest bond and so grow with it, are V ±1.83, Pt ±0.14 μB. This order is the lowest that a search in r²SCAN found from seven collinear starts. In r²SCAN itself, the best order with opposed spins lies 49 meV per V below the state without moments.", "A second start, with a U on the open shells, didn't converge in at least one of the states that were compared. So a lower state may have been missed, which can lie 0.2 eV per atom below this one. In a magnetic alloy or element, r²SCAN0 has several states of the d orbitals, and one of lower symmetry may lie below this one. In our tests in HSE06 one did in four of eight such metals, by 0.04 to 0.21 eV per atom.", "This order strains the crystal by up to 0.2%, which is averaged out in the structure above.", "r²SCAN had relaxed the crystal to 14.55 Å³ per atom.", "Band gap (r²SCAN0): none, so it is a metal."]}, "run_times": {"this_calculation": ["r²SCAN single point, 13 runs: from 6 s (3 atoms, 960 k-points, light settings) to 65 s (6 atoms, 480 k-points, spin-polarised, light settings) on 4 vCPUs (Intel Xeon), summing to 4.2 min.", "r²SCAN single point, 2 runs (6 atoms, 972 k-points, spin-polarised): 10 to 35 s each on 16 vCPUs (Intel Xeon).", "r²SCAN relaxation, 2 runs (3 atoms, 960 k-points, spin-polarised, 6 steps): 21 to 22 s each on 4 vCPUs (Intel Xeon).", "r²SCAN relaxation, 5 runs: from 12 s (6 atoms, 8×8×8 k-mesh, spin-polarised, 6 steps) to 38 s (3 atoms, 4,608 k-points, spin-polarised, 6 steps) on 16 vCPUs, summing to 1.7 min.", "r²SCAN0 single point, 2 runs: 92 s (3 atoms, 576 k-points) and 13 min (6 atoms, 288 k-points, spin-polarised) on 16 vCPUs (AMD EPYC).", "r²SCAN0 single point, with its SCF unconverged, 2 runs (6 atoms, 288 k-points, spin-polarised): 2.4 to 3.0 min each on 16 vCPUs (AMD EPYC).", "r²SCAN0 relaxation (6 atoms, 288 k-points, spin-polarised, 5 steps): 35 min on 16 vCPUs (AMD EPYC).", "Together these used 16 vCPU-hours."]}}